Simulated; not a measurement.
{"material": "amorphous In₇₅Hf₂₅ oxide", "nominal_atomic_percent": {"Hf": 9.52, "In": 28.57, "O": 61.9}, "how_its_cells_were_made": "The learned potential PET-MAD-S 1.6 cooled 6 melts of about 98 atoms (starting temperature 3900 to 4400 K) at 85 to 290 K/ps, with its pressure corrected to DFT's, to 45% of their starting temperature, and then to 300 K in a few ps. VASP, in r²SCAN+rVV10 without spin, then relaxed each glass's atoms and volume at 0 K. Springs kept the hot anions from pairing. So fast a quench leaves more disorder than a real glass has, and the composition may really crystallise or unmix.", "cell": "Number 3 of 6. One cell's values scatter about the glass's.", "atoms_in_the_cell": {"Hf": 9, "In": 28, "O": 60}, "structure": {"method": "A learned potential's quench, last relaxed in r²SCAN+rVV10 by our DFT code.", "cubic_cell_side_angstrom": 10.829, "positions_angstrom": {"Hf": [[10.81, 3.18, 8.67], [5.94, 0.07, 0.84], [2.98, 9.0, 2.87], [8.66, 2.43, 0.76], [9.99, 8.83, 7.4], [3.21, 1.51, 9.26], [2.79, 5.94, 2.65], [2.41, 3.41, 4.66], [2.42, 5.36, 7.15]], "In": [[8.38, 5.41, 1.62], [10.38, 0.38, 3.25], [8.18, 6.04, 6.53], [10.77, 6.27, 4.62], [7.47, 4.04, 9.08], [7.94, 8.63, 10.03], [4.11, 0.21, 5.81], [5.31, 3.65, 0.58], [9.16, 2.89, 5.28], [0.14, 0.05, 10.64], [2.39, 4.79, 10.43], [0.84, 1.12, 6.3], [6.59, 2.12, 3.32], [2.31, 8.16, 9.94], [2.95, 1.05, 1.83], [5.19, 7.98, 5.21], [10.1, 6.22, 9.36], [5.35, 7.13, 0.71], [5.63, 3.02, 6.55], [8.37, 0.82, 8.41], [7.24, 10.62, 5.41], [5.22, 6.36, 8.46], [5.95, 5.21, 3.79], [10.77, 7.79, 1.67], [2.32, 8.47, 6.7], [7.85, 8.29, 2.88], [5.2, 9.94, 8.62], [0.54, 3.69, 1.83]], "O": [[9.44, 6.69, 2.94], [1.57, 6.68, 5.93], [6.71, 6.57, 2.22], [6.74, 3.94, 2.16], [0.15, 1.97, 4.48], [9.33, 4.89, 5.24], [8.4, 1.16, 4.29], [5.68, 1.26, 5.04], [6.83, 3.61, 4.87], [7.25, 2.39, 7.62], [3.9, 4.63, 3.86], [9.56, 1.9, 9.78], [6.53, 9.27, 4.06], [9.23, 7.19, 0.22], [0.93, 9.02, 0.37], [2.65, 1.5, 5.27], [3.79, 3.26, 9.89], [4.96, 1.86, 1.76], [2.07, 0.77, 10.77], [4.4, 10.22, 2.08], [1.65, 10.52, 2.88], [4.56, 0.31, 10.25], [4.17, 7.28, 3.41], [1.19, 5.77, 1.09], [9.63, 7.56, 5.89], [3.1, 9.42, 8.43], [9.61, 9.39, 2.62], [9.38, 3.59, 2.33], [3.37, 7.84, 0.99], [1.25, 3.97, 6.22], [5.75, 8.06, 9.53], [6.5, 5.04, 7.49], [6.78, 8.98, 1.04], [9.67, 9.95, 9.27], [4.42, 1.14, 7.66], [0.84, 3.32, 10.59], [0.62, 7.76, 8.53], [10.28, 1.25, 1.36], [2.22, 2.78, 2.62], [6.73, 6.62, 5.1], [3.93, 5.19, 1.13], [8.9, 4.41, 10.7], [1.25, 4.89, 3.63], [4.04, 6.98, 6.77], [9.33, 4.65, 8.13], [8.56, 7.44, 8.32], [8.57, 10.21, 6.89], [7.5, 1.02, 1.71], [7.02, 10.53, 9.66], [1.48, 1.8, 8.22], [9.91, 2.01, 7.11], [0.71, 9.87, 6.53], [3.19, 6.26, 9.11], [3.79, 3.99, 6.47], [3.36, 9.28, 4.96], [6.06, 5.42, 10.26], [1.05, 4.98, 8.67], [6.89, 2.55, 10.47], [1.49, 7.58, 3.12], [5.63, 9.64, 6.6]]}}, "density": {"method": "The volume that VASP's r²SCAN+rVV10 gave after the learned potential's quench.", "known_error": "It was 4% from the measured density (root mean square) in 45 oxide glasses and dense films.", "g_per_cm3": 7.56}, "thermal_conductivity": {"method": "Calculated by the harmonic theory of Allen and Feldman, in r²SCAN+rVV10 without spin, by our plane-wave PAW DFT code. That relaxed the cell's atoms again at its volume, to 0.003 eV/Å, and found its force constants by perturbation theory, at 500 eV and Γ. They were interpolated to 4×4×4 wavevectors, with the long-ranged forces of the Born charges. A mode's diffusivity sums its couplings to the others by the heat flux, and we gave that sum's delta function a Gaussian's standard deviation of 1 meV, which is four spacings of the lower half of the modes. The modes have Bose–Einstein statistics, and the structure is frozen at every temperature. Anharmonicity, the long free paths of sound waves, any electrons' heat and a film's interfaces are left out.", "known_error": "It usually reads low, and it failed its check on films. For about 55 bulk oxide glasses at room temperature, it gave a median 0.8 of the measured value, and 0.65 to 1.1 for eight in ten. About a quarter of those were measured as diffusivities, which we multiplied by our own heat capacities. For 19 oxide and nitride films the median was 0.8 too, but that range was 0.5 to 1.6, and it predicted the changes between one laboratory's films no better than assuming none. In–Zn and In–Ga–Zn oxides read 0.45 to 0.75, and no oxide of Hf or Zr could be checked. Other temperatures are nearly unchecked, and the cold values can be much lower still, as Si₃N₄'s was at 100 K.", "at_300_k_w_per_m_k": 0.815, "along_x_y_and_z_at_300_k_w_per_m_k": [0.792, 0.891, 0.763], "by_temperature_w_per_m_k": {"100 K": 0.45, "150 K": 0.596, "200 K": 0.698, "250 K": 0.768, "300 K": 0.815, "400 K": 0.872, "500 K": 0.903, "600 K": 0.921}}, "dielectric_response": {"method": "Perturbation theory in r²SCAN+rVV10 by our DFT code, on a shifted 2×2×2 mesh, with the ions' part from the harmonic modes at Γ. One soft mode can dominate that part in a cell.", "known_error": "These weren't themselves checked against measurements. In 356 oxide cells both constants were a median 2% above those of a method in VASP, whose static constant erred by about 25% against measured oxides. That one was 1.6 to 1.8 times too high for five of nine films with much La or Zr, and only 0.4 to 0.6 of the four highest measured constants, those of Nb₂O₅, SrTa₂O₆, LaLuO₃ and a bismuth borate.", "electronic_dielectric_constant": 4.42, "static_dielectric_constant": 17.2, "mean_born_charges_e": {"Hf": 4.85, "In": 3.31, "O": -2.27}}, "notes_on_the_results": {"remarks": ["1 of the 6 melts showed Bragg peaks at first, and ended amorphous only when cooled again, faster."]}, "run_times": ["r²SCAN+rVV10 relaxation, perturbation theory with a field and Allen–Feldman sums in our DFT code (97 atoms): 668 s on 16 vCPUs (AMD EPYC)."]}